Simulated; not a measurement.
{"formula": "Ba2MnIr3O12", "space_group": "R-3m", "property": "magnetic moments under pressure", "method": {"name": "r²SCAN, from cells of slightly less and more volume with the shape and atoms relaxed, at 0 K", "program": "dft", "known_error": "In our tests of r²SCAN on three strongly magnetic metals, the net moment's fall with pressure was within 12% of the measured one in two of them, but three times too small in YFe₂, and in 29 crystals whose d ln m/d ln V was 1 or more, another meta-GGA found no magnetic order in half, and typically differed by a factor of two in the rest."}, "notes": ["The values leave out spin–orbit coupling.", "The remaining notes are on the crystal's structure and ground state.", "Without a U, r²SCAN can turn an insulating oxide or halide with moments into a metal.", "The magnetic orders were compared without spin–orbit coupling, which is strong on Ir, and can change which is lowest.", "r²SCAN can give a metal moments that are too large, or that the real one lacks, and can choose the wrong order."], "caution": "The crystal's structure or ground state is in some doubt; see the notes after the results.", "values": {"log_moment_slope_with_log_volume": 0.42, "hydrostatic_bulk_modulus_GPa": 118}, "structure": {"cell": {"a": 7.043, "c": 16.964}, "sites": [["Ba", "6c", 0, 0, 0.3524], ["Mn", "3a", 0, 0, 0], ["Ir", "9d", 0.5, 0, 0.5], ["O", "18h", 0.1281, 0.8719, 0.9414], ["O", "18h", 0.1334, 0.8666, 0.2014]], "relaxed_in": "r²SCAN", "starting_structure": "a calculated one from the Alexandria database"}, "ground_state": {"method": "r²SCAN", "program": "dft", "energy_above_hull_meV_per_atom": 53, "magnetic_order": "ferrimagnetic"}, "notes_on_the_results": {"notes": ["With 2% less and more volume (steps of 0.02 in ln V), and the shape and atoms relaxed, in the same magnetic order, the pressure changes by +2.55 and −2.18 GPa, which is a bulk modulus of 118 GPa. Each 1% of volume changes a by 0.39% and c by 0.23%.", "The integral of the spin density's size, which is 0.42 μB per atom, changes by −0.83% when squeezed and by +0.86% when stretched, so d ln m/d ln V is 0.42. The net moment changes by −0.001 and +0.001 μB per formula unit.", "The remaining notes are on the crystal's structure and ground state.", "The Mn ions lie on a symmetry axis and, by a rough count from the net moment, may have their d level partly filled. Uniform strains that split it led to no clearly lower state, but no run started from a Jahn–Teller distortion that alternates from ion to ion. So r²SCAN could have missed a gap that needs such a distortion, or an order of the orbitals or charges.", "Spin–orbit coupling takes the ground state's density of states at the Fermi level from 0.29 to 0.37 per eV per atom."]}, "run_times": {"this_property": ["r²SCAN relaxation in a fixed cell, 5 runs (18 atoms, 7×7×7 k-mesh, spin-polarised): from 20 s (3 steps) to 45 s (4 steps) on 16 vCPUs (AMD EPYC), summing to 2.5 min."]}}